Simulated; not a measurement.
{"property": "binding of a point defect to a dislocation", "host": "CdTe", "host_structure": "zinc-blende", "dislocation": "Frank partial of interstitial type", "burgers_vector": "1/3⟨111⟩, 3.79 Å long", "line": "⟨110⟩", "fault_plane": "{111}", "core": "Te core", "form": "a bonding that the learned potential proposed", "defect": "Zn in place of Cd", "series": ["Substitutes for Cd, and its vacancy, at the Frank partial of interstitial type (Te core) in CdTe, by defect", "Zn in place of Cd at the dislocations of CdTe, by dislocation"], "definition": "The defect's energy in the perfect crystal less that at its best place found at the core, each over the same cell without it, so that a positive value means attraction. The defect is defined by the atoms added and removed, and may take any shape. The main value has the Fermi level at the middle of each method's own gap, and on each side the charge that HSE06 makes stable there, among those found. The cores' own bands keep their filling.", "cell": "A periodic cell of 624 atoms, 18.5 Å long along the line, has two straight dislocations of opposite sign, joined by a ribbon of extrinsic stacking fault. Each lies 24 Å from the nearest other, and the cell was strained to cancel its mean stress, except along the line. The two cores are chemically unlike, and can carry opposite charges, which shifts each one's electrostatic potential. One dislocation takes the defect.", "method": "Plane-wave PAW DFT in our DFT code, at 0 K, with no vibrations or spin–orbit coupling. Every run has a cutoff of 330 eV (the middle of its fade, and below the program's default for many elements), with our DFT code's larger frozen core for Cd and Te, and Gaussian smearing of 0.01 eV. r²SCAN relaxed the structures, at its own lattice. The values in HSE06 and a dielectric-dependent r²SCAN hybrid (13.3% exact exchange, which is 1/ε∞ in r²SCAN) are single points on those. Each supercell's energy follows our DFT code's search for lower electronic states, magnetic ones included. The reference is a perfect supercell of 576 atoms with the same length along the line. Forces are under 0.02 eV/Å, at the k-point (¼, ¼, ¼). Charged cells have Kumagai and Oba's correction, with r²SCAN's static permittivity (a mean of 10.7), and the two cells are aligned by the potential at the atoms farthest from the cores. A charge counts only where our own test finds its carriers bound to the defect, and not spread through the cell or along a core. A carrier that only a hybrid's own relaxation would trap is missed.", "search": "At the core the learned potential PET-MAD made 64 relaxations, from unlike sites and from random leaps. At each charge of the main search another learned potential relaxed 44 starts. DFT relaxed 22 structures: the lowest of those and some sites picked for their strain or bonding, and at other charges its own lowest and some with a bond opened. The perfect crystal was searched likewise, with 4 in DFT.", "known_errors": "This kind of calculation missed its small check against measurements. In Si, r²SCAN binds neutral O 44% and neutral B 90% more strongly than measured, and neutral Au 53% more weakly, though measurements average over sites. A weaker check of sites, mostly against images of nitride alloys, passed with 9 of 10: in eight cases in GaN, AlN and diamond (four from one experiment) r²SCAN puts the solute on the observed side of the core, as its size alone would, and in GaN it picks the dislocation that gathers more Al, but not the one that gathers more Mg. Binding energies in other hosts, and the charge levels, are unchecked. In 15 repeats, a cell with 1.8 times the atoms changed r²SCAN's binding by 0.025 eV (3%) on average, and by up to 0.08 eV (20%) for a charged dopant in GaAs. In 5, a longer line changed it by 0.016 eV (1%) on average. In 29 random cases, two searches from different seeds, one twice as wide and neither with exchanges of atoms, gave main values within 0.05 eV in 25. For a vacancy and an interstitial in SiC they differed by 0.6 and 0.7 eV (19 and 66%). In 6 cases the energy at some charge differed by over 0.1 eV, so the other charges and the levels are less sure. On 67 bindings in 14 semiconductors, r²SCAN in VASP differed by 0.024 eV (2%) on average, and at most by 0.18 eV (43%), for Cu in InP. That leaves out five in which VASP ended in another spin state, and those in which it gave no value. In 58 tests of r²SCAN, PBEsol and RPBE on small cells, these settings gave forces within 0.5% of those at 600 eV with the default cores.", "charge": {"at_the_core": 0, "in_the_perfect_crystal": 0}, "binding_energy_eV": {"r²SCAN": 0.2, "HSE06": 0.19, "dielectric-dependent r²SCAN hybrid": 0.2}, "agreement": "All find attraction. They span 0.01 eV, or 5% of their mean size.", "by_charge": {"+2": {"r²SCAN at the core": "leaves holes in a band", "r²SCAN in the perfect crystal": "leaves holes in a band"}, "0": {"r²SCAN at the core": "4 Te at 2.61–2.66 Å, 0.0 μB", "r²SCAN in the perfect crystal": "4 Te at 2.68 Å, 0.0 μB", "binding_eV": {"r²SCAN": 0.2, "HSE06": 0.19}}, "−1": {"r²SCAN at the core": "4 Te at 2.62–2.65 Å, 1.0 μB, but not stable while the clean core is neutral, so the core itself may hold these carriers", "r²SCAN in the perfect crystal": "not calculated"}, "−2": {"r²SCAN at the core": "4 Te at 2.62–2.69 Å, 0.0 μB, but not stable while the clean core is neutral, so the core itself may hold these carriers", "r²SCAN in the perfect crystal": "leaves electrons in a band"}}, "charge_levels": {"about": "Transitions between the charges that count, in eV above the perfect crystal's valence edge, so with no shallow, hydrogen-like ones. HSE06 has only the charges that r²SCAN makes stable, or nearly so, in or near its gap, at the core or in the crystal. The core's are given only within the window in which the clean core stays neutral, as judged by the clean array's bands and by opening or forming a bond to trap two carriers, with like trials of one.", "r²SCAN": {"crystal's_gap": 1.17, "in_the_perfect_crystal": "none found", "window": [0.27, 1.13], "at_the_core": "none found", "binding_eV_with_the_Fermi_level_at_the_window's_ends": [0.2, 0.2]}, "HSE06": {"crystal's_gap": 1.52, "in_the_perfect_crystal": "none found", "window": [0.33, 1.44], "at_the_core": "none found", "binding_eV_with_the_Fermi_level_at_the_window's_ends": [0.19, 0.19]}}, "by_place": {"about": "r²SCAN's binding at each unlike place that it relaxed, with the charge 0 there and in the perfect crystal.", "columns": ["x from the core's middle (Å)", "y", "the clean site's volume (% over the crystal's)", "nearest atoms", "binding (eV)"], "rows": [[-3.6, 1.6, -5.9, "4 Te at 2.61–2.66 Å", 0.2], [-4.5, -2.1, -8.4, "4 Te at 2.60–2.67 Å", 0.14], [1.0, -1.9, 14.5, "3 Te at 2.52–2.71 Å", 0.04], [12.7, -11.6, 0.2, "4 Te at 2.68 Å", 0.0, "between the dislocations"], [-3.6, 1.5, -5.9, "4 Te at 2.62–2.73 Å", -0.35]]}, "structures_in_r²SCAN": {"about": "Of the main states. Atoms are given in Å from the guest, with z along the line, and at the core y normal to {111}. The crystal's nearest neighbours are 2.84 Å apart. A Löwdin charge depends on its basis, and suits only a comparison of the two places.", "clean_core": {"period_ang": 9.27, "in_9.27_ang_of_line": {"rings_of_3_4_5_or_7_atoms": {"4": 1, "5": 2, "7": 1}, "atoms_without_their_four_usual_neighbours": {"Cd bonded to 3 Te": 1, "Te bonded to 1 Cd and 2 Te": 1, "Te bonded to 2 Cd and 1 Te": 1, "Te bonded to 3 Cd": 3, "Te bonded to 3 Cd and 1 Te": 1}}, "shortest_and_longest_bonds_ang": {"Cd–Te": [2.69, 3.06], "Te–Te": [2.75, 2.81]}, "least_and_greatest_bond_angle_deg": [78, 152]}, "at_the_core": {"ang_from_the_core's_middle": 4.0, "side": "the extra half-plane's (compressed)", "clean_site's_Voronoi_volume_percent_over_the_crystal's": -5.9, "clean_site's_neighbours": {"Te": 4}, "electron's_potential_energy_at_the_clean_site_over_the_far_atoms'_eV": 0.09, "nearest_atoms": "4 Te at 2.61–2.66 Å", "ang_off_its_site": 0.06, "host_atoms_that_moved_over_0.3_bonds": 0, "Lowdin_charge_e": 1.17, "moment_added_to_the_cell_muB": 0.0, "atoms": ["Zn 0.00 0.00 0.00", "Te -1.25 -0.95 2.09", "Te 0.01 2.63 0.03", "Te 2.54 -0.66 0.28", "Te -0.82 -0.79 -2.40", "Cd 2.81 3.04 -0.15", "Cd 0.23 0.10 4.19", "Te 3.01 -0.31 2.97", "Cd -3.55 -0.01 -2.36", "Cd 2.54 -3.53 0.47", "Cd -0.89 -3.60 -2.32", "Cd -1.25 3.67 -2.27", "Cd -3.88 0.04 2.29", "Cd -0.87 -3.77 2.36", "Cd -1.23 3.72 2.31", "Te 3.92 1.70 -2.36", "Cd 0.26 0.11 -4.95", "Te -4.96 -0.97 -0.09", "Te 1.92 -4.19 -2.16", "Te -2.12 -4.65 0.00"]}, "in_the_perfect_crystal": {"nearest_atoms": "4 Te at 2.68 Å", "ang_off_its_site": 0.0, "host_atoms_that_moved_over_0.3_bonds": 0, "Lowdin_charge_e": 1.17, "moment_added_to_the_cell_muB": 0.0, "relaxation_volume_from_the_cell's_pressure_ang3": -14.7, "atoms": ["Zn 0.00 0.00 0.00", "Te -2.53 -0.89 0.00", "Te 0.00 2.68 0.00", "Te 1.26 -0.89 2.19", "Te 1.26 -0.89 -2.19", "Cd -1.32 3.74 2.29", "Cd 3.97 0.00 -2.29", "Cd -3.97 0.00 -2.29", "Cd -1.32 3.74 -2.29", "Cd -3.97 0.00 2.29", "Cd 1.32 -3.74 2.29", "Cd 1.32 -3.74 -2.29", "Cd 3.97 0.00 2.29", "Cd -2.65 -3.74 0.00", "Cd 2.64 3.74 0.00", "Cd 0.00 0.00 4.59", "Cd 0.00 0.00 -4.59"]}}, "run_times": ["r²SCAN relaxation of the host alone in the dipole's cell, with a search for lower electronic states, in our DFT code (624 atoms): 90 s on one H100.", "a search of a defect's sites and shapes, with the learned potential PET-MAD, 2 runs (576 to 624 atoms): 197 to 293 s each on 16 vCPUs (AMD EPYC, AMD EPYC 9755).", "r²SCAN relaxation of the defect in the dipole's cell, with a search for lower electronic states, in our DFT code, 22 runs (624 atoms): 94 to 734 s each on one H100.", "relaxations with a learned potential, and not DFT, 7 runs (576 to 624 atoms): 5 to 10 s each on one shared H100.", "r²SCAN relaxation of the host after the guest has left, in the dipole's cell, with a search for lower electronic states, in our DFT code, 3 runs (624 atoms): 91 to 154 s each on one H100.", "HSE06 single point of the defect in the dipole's cell, with a search for lower electronic states, in our DFT code, 3 runs (624 atoms): 194 to 217 s each on one H100.", "HSE06 single point of the host alone in the dipole's cell, with a search for lower electronic states, in our DFT code (624 atoms): 216 s on one H100.", "r²SCAN relaxation of carriers that the clean core traps, in the dipole's cell, with a search for lower electronic states, in our DFT code, 10 runs (624 atoms): 137 to 560 s each on one H100.", "HSE06 single point of carriers that the clean core traps, in the dipole's cell, with a search for lower electronic states, in our DFT code, 3 runs (624 atoms): 194 to 217 s each on one H100.", "dielectric-dependent r²SCAN hybrid single point of the defect in the dipole's cell, with a search for lower electronic states, in our DFT code (624 atoms): 298 s on one H100.", "dielectric-dependent r²SCAN hybrid single point of the host alone in the dipole's cell, with a search for lower electronic states, in our DFT code (624 atoms): 301 s on one H100.", "r²SCAN relaxation of the host alone in the perfect supercell, with a search for lower electronic states, in our DFT code (576 atoms): 61 s on one H100.", "r²SCAN relaxation of the defect in the perfect supercell, with a search for lower electronic states, in our DFT code, 4 runs (576 atoms): 67 to 90 s each on one H100.", "HSE06 single point of the defect in the perfect supercell, with a search for lower electronic states, in our DFT code (576 atoms): 166 s on one H100.", "HSE06 single point of the host alone in the perfect supercell, with a search for lower electronic states, in our DFT code (576 atoms): 135 s on one H200.", "dielectric-dependent r²SCAN hybrid single point of the defect in the perfect supercell, with a search for lower electronic states, in our DFT code (576 atoms): 252 s on one H100.", "dielectric-dependent r²SCAN hybrid single point of the host alone in the perfect supercell, with a search for lower electronic states, in our DFT code (576 atoms): 201 s on one H200."]}